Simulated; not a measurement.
{"formula": "AcNpO5", "space_group": "Immm", "property": "relaxed structure and formation energy", "method": {"name": "r²SCAN", "program": "dft", "known_error": "On compounds of Pa to Cm in our tests, with or without rVV10, it missed over 50 measured formation enthalpies by 0.07 to 0.08 eV per atom and 147 volumes by 2.2% on average."}, "notes": ["A learned potential took the relaxation's first steps, and DFT finished it. No distortion of lower symmetry was looked for, except any that an order of spins or orbitals brings, so the crystal may be unstable against one.", "The values with spin–orbit coupling rest on a further run, with no atom moved. All the others leave it out. With Pa to Cm we haven't tested the coupling's effect on the formation energy against measurement, and it can differ much between functionals and between programs.", "The hull is built from a list of measured and predicted phases of these elements, in the same method. Most of those were relaxed by a learned potential and then loosely by DFT, which in a few left the potential's cell as it was.", "In our tests the cohesive energies of Th to Cm missed by up to 1 eV per atom.", "A label such as O1 counts that element's sites, in the structure's order.", "The formation energy is relative to fcc Ac, α-Np and O₂ molecules.", "Our list of phases has no other structure of this formula, so none was compared.", "Actinium and neptunium have no stable isotopes, so this crystal is radioactive.", "Where empty 5f levels set the gap, that in r²SCAN can be far narrower than a hybrid functional's, and we haven't tested it against measurement.", "With spin–orbit coupling a gap in r²SCAN is usually too narrow, so it needn't be nearer the real one than the gap without."], "values": {"formation_energy_eV_per_atom": -3.088, "energy_above_hull_meV_per_atom": 0, "cohesive_energy_eV_per_atom": 6.24, "band_gap_eV": 1.25, "gap_is_direct": false, "least_direct_gap_eV": 1.31, "density_g_per_cm3": 7.12, "volume_Å3_per_atom": 18.12, "magnetic_order": "none", "formation_energy_with_spin_orbit_eV_per_atom": -3.138, "band_gap_with_spin_orbit_eV": 0.82, "least_direct_gap_with_spin_orbit_eV": 0.98, "dimensions_of_bonding": 3, "is_polar": false, "nearest_neighbours_Å": {"Np–O": 1.89, "Ac–O": 2.49}, "neighbours": {"Ac": "6 O (2 at 2.49 and 4 at 2.54 Å) [AcO₆ octahedron, angles 67 to 113°; 2 more O at 3.42 Å]", "Np": "6 O (2 at 1.89, 2 at 2.01 and 2 at 2.12 Å) [NpO₆ octahedron, uneven bonds]", "O1": "2 Np at 2.12 Å (180° apart)", "O2": "1 Np at 2.01 Å and 2 Ac at 2.54 Å", "O3": "1 Np at 1.89 Å and 1 Ac at 2.49 Å"}, "lowest_mixture_of_other_formulas": [{"formula": "AcNpO4", "space_group": "C2/c", "share_of_atoms": 0.857, "formation_energy_eV_per_atom": -3.589, "structure_is_from": "our own calculations"}, {"formula": "O2", "space_group": "C2/m", "share_of_atoms": 0.143, "formation_energy_eV_per_atom": -0.028, "structure_is_from": "the Materials Project"}], "energy_above_that_mixture_meV_per_atom": -7}, "structure": {"cell": {"a": 4.241, "b": 6.831, "c": 8.757}, "sites": [["Ac", "2a", 0, 0, 0], ["Np", "2c", 0.5, 0.5, 0], ["O", "2d", 0.5, 0, 0.5], ["O", "4h", 0, 0.2949, 0.5], ["O", "4i", 0, 0, 0.2845]], "relaxed_in": "r²SCAN", "before_relaxation": {"source": "a calculated one from the Alexandria database", "space_group": "Immm", "cell": {"a": 4.239, "b": 6.91, "c": 8.8}, "sites": [["Ac", "2a", 0, 0, 0], ["Np", "2c", 0.5, 0.5, 0], ["O", "2d", 0.5, 0, 0.5], ["O", "4h", 0, 0.2942, 0.5], ["O", "4i", 0, 0, 0.2824]]}}, "notes_on_the_results": {"notes": ["Through its 6 O, Ac shares edges with 2 Ac, and corners with 6 Np. Through its 6 O, Np shares corners with 6 Ac and 2 Np (Np–O–Np 180°).", "The relaxed crystal is itself among the listed phases, one from Alexandria.", "No moments survive from a start with parallel spins.", "The band gap is indirect, from Γ to the zone-boundary point k = (0.5, 0, 0.5). The least direct gap lies at Γ. Here k is in the reciprocal axes of the conventional cell."]}, "run_times": {"relaxation_and_ground_state": ["The learned potential PET-OMat, first guess at the structure, which DFT may not use (7 atoms): 7 s on 4 vCPUs (AMD EPYC).", "r²SCAN single point, 4 runs (7 atoms): from 9 s (45 k-points) to 76 s (80 k-points, spin-polarised) on 4 vCPUs (Intel Xeon), summing to 2.6 min.", "r²SCAN relaxation (7 atoms, 80 k-points, 6 steps): 55 s on 4 vCPUs (Intel Xeon).", "r²SCAN single point with band energies, 2 runs (7 atoms, 80 k-points): 18 s (bands at 23 k-points) and 19 s (bands at 102 k-points) on 4 vCPUs (Intel Xeon).", "r²SCAN+SOC single point with band energies (7 atoms, 45 k-points, bands at 10 k-points): 40 s on 4 vCPUs (Intel Xeon).", "r²SCAN+SOC single point with band energies (7 atoms, 45 k-points, with a search for the band edges over many further k-points): 62 s on 16 vCPUs (Intel Xeon).", "Together these used 36 vCPU-minutes."]}}